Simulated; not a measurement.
{"formula": "Ba4GeSi", "space_group": "R-3m", "property": "refractive index and optical absorption", "method": {"name": "r²SCAN by independent particles, moved to HSE06's gap, without excitons, local fields, phonons or spin–orbit coupling", "program": "dft", "known_error": "In our tests on 54 crystals with direct gaps over 1.2 eV, it missed the refractive index measured below the gap by 3% on average, while Abbe numbers were about a quarter too high, and absorption near the edge was often only half the measured."}, "notes": ["Coordinates of k are in the reciprocal axes of the conventional cell."], "caution": "Some of these results are doubtful; see the notes after them.", "structure": {"cell": {"a": 5.66, "c": 27.731}, "sites": [["Ba", "6c", 0, 0, 0.1253], ["Ba", "6c", 0, 0, 0.3753], ["Ge", "3a", 0, 0, 0], ["Si", "3b", 0, 0, 0.5]], "relaxed_in": "r²SCAN", "starting_structure": "a guess, made by putting other elements into another crystal's structure, and relaxing or resizing it with learned potentials"}, "values": {"refractive_index_at_long_wavelengths": 4.07, "electronic_permittivity": 16.5, "refractive_index_at_589_nm": 3.4, "birefringence_at_long_wavelengths": 0.001, "birefringence_at_589_nm": 0.001, "abbe_number": null, "onset_of_direct_absorption_at_1_per_μm_eV": 0.38, "onset_above_band_gap_eV": 0.01, "onset_of_direct_absorption_at_10_per_μm_eV": 0.7, "direct_absorption_at_589_nm_per_μm": 42, "efficiency_of_an_ideal_solar_cell_0.5_μm_thick_by_direct_absorption_percent": 8.2}, "ground_state": {"method": "r²SCAN", "program": "dft", "energy_above_hull_meV_per_atom": 34, "magnetic_order": "none"}, "notes_on_the_results": {"notes": ["Every transition is moved up by 0.19 eV, which makes the least direct gap 0.37 eV, as in HSE06. That is also its band gap.", "The transition across r²SCAN's least direct gap, at the zone-boundary point k = (0, 0.5, 1), is weak: its Kane energy 2|p|²/m is 0.12 eV, as a mean over polarisations. That is summed over the 2 transitions within about 0.03 eV of the lowest. The first transition at that point whose mean Kane energy is 1 eV or more lies 1.19 eV higher.", "Up to 7 eV, the mean ε₂, smoothed by 0.1 eV, has peaks of 11 at 0.7 eV, 12 at 2.1 eV, 13 at 3.2 eV and 8.7 at 4.1 eV.", "Light of 589 nm lies above the direct gap, so the index there is the real part of a complex one, which we haven't tested and which can change fast with the wavelength. The mean index doesn't rise from 656 nm to 486, where it is 3.63 and 2.82, so it has no Abbe number.", "Sunlight (AM1.5G) offers 67.3 mA/cm² above the band gap of 0.37 eV, of which a film 500 nm thick on a mirror, with no reflection at its front, absorbs 67.1. With only the radiative loss of a perfect absorber with that gap, a film's efficiency would be 8.2%. That is as uncertain as the absorption near the edge.", "The shift exceeds the gap that it corrects, so the strength of the absorption near the edge is uncertain.", "The onsets share the error of HSE06's gap. In our tests on 27 semiconductors to which it gave under 1 eV, HSE06 missed the measured gap by 0.2 eV on average.", "The remaining notes are on the crystal's structure and ground state.", "In r²SCAN, a gap as narrow as this crystal's is often half the real one, or less."]}, "run_times": {"this_property": ["HSE06 single point with band energies, 3 runs (6 atoms, 64 k-points): from 11 s (bands at 6 k-points) to 43 s (bands at 3 k-points) on 16 vCPUs (Intel Xeon), summing to 70 s.", "r²SCAN single point with independent-particle optics (6 atoms, 196 k-points, 92 bands, k·p interpolation between the k-points): 36 s on 4 vCPUs (Intel Xeon).", "r²SCAN single point with independent-particle optics (6 atoms, 196 k-points, 1 k-point for the optics, 30 empty bands): 14 s on 4 vCPUs (Intel Xeon).", "Together these used 22 vCPU-minutes."]}}